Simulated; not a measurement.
{"formula": "SrAuAl6", "space_group": "P4/mmm", "property": "electron–phonon coupling and superconductivity", "method": {"name": "Harmonic phonons and their coupling to the electrons by linear response in PBEsol, with spin–orbit coupling, and then the isotropic Eliashberg equations, with an assumed μ* of 0.13, the conventional value (arXiv:cond-mat/9604124), which we take at the phonons' root mean square energy", "program": "dft", "known_error": "In our tests on 11 heavy superconductors it gave 0.4 to 3.4 times the measured transition temperatures, and typically 0.8 times."}, "notes": ["The mesh of phonons stands for a supercell 12 Å wide. The electrons' smearing of 0.4 eV, with which the phonons were calculated, can hide a weak charge-density wave. For the sums over the Fermi surface, the phonons and their coupling were interpolated onto a much denser mesh.", "A transition temperature of zero means that none was found down to 0.1 K.", "It's in PBEsol since we don't run r²SCAN's linear response with spin–orbit coupling."], "caution": "Some of these results are doubtful; see the notes after them.", "values": {"electron_phonon_coupling_lambda": 0.25, "lambda_by_the_element_that_moves": {"Sr": 0.04, "Au": 0.04, "Al": 0.17}, "three_lowest_branches_share_of_lambda_percent": 23, "most_strongly_coupled_share_of_the_zone_that_gives_half_of_lambda_percent": 34, "superconducting_temperature_K": 0.0, "superconducting_temperature_at_other_mu_star_K": {"0.10": 0, "0.16": 0}, "superconducting_temperature_anisotropic_K": 0.0, "sommerfeld_coefficient_with_phonon_enhancement_mJ_per_K2_per_mol_of_formula_units": 5.5, "states_of_both_spins_at_fermi_level_per_eV_per_atom": 0.23, "plasma_energy_eV": 4.2, "root_mean_square_fermi_speed_1e6_m_per_s": 0.76, "coupling_weighted_logarithmic_mean_phonon_energy_meV": 18, "coupling_weighted_root_mean_square_phonon_energy_meV": 26, "lambda_times_mean_square_phonon_energy_meV2": 170, "phonon_energy_below_which_half_of_lambda_lies_meV": 24, "highest_phonon_energy_meV": 48}, "structure": {"cell": {"a": 4.348, "c": 8.641}, "sites": [["Sr", "1a", 0, 0, 0], ["Au", "1b", 0, 0, 0.5], ["Al", "2h", 0.5, 0.5, 0.1512], ["Al", "4i", 0, 0.5, 0.3302]], "relaxed_in": "r²SCAN", "starting_structure": "a calculated one from the Open Quantum Materials Database"}, "ground_state": {"method": "r²SCAN", "program": "dft", "energy_above_hull_meV_per_atom": 5, "magnetic_order": "none"}, "notes_on_the_results": {"notes": ["The values aren't for the structure given, but for the one to which it relaxes again in PBEsol without spin–orbit coupling, where its volume is 1.3% smaller.", "With an eighth of the points on the mesh for the Fermi surface, λ comes out 3% lower. The full mesh's density of states is within 3% of the converged one. The phonons' own mesh wasn't refined. At q = (0, 0, 0.5), q = (0.5, 0, 0.5) and q = (0.5, 0.5, 0.5) in the reciprocal axes of the cell that is given, where a distortion would double the primitive cell, the phonons are merely interpolated, so an instability there could be missed."]}, "run_times": {"this_property": ["PBEsol single point, 2 runs (8 atoms): 5 s (64 k-points) and 8 s (512 k-points) on 4 vCPUs (Intel Xeon).", "PBEsol relaxation (8 atoms, 216 k-points, 5 steps): 8 s on 4 vCPUs (Intel Xeon).", "PBEsol+SOC DFPT electron–phonon coupling with its ground state, Boltzmann resistivity and Eliashberg equations (8 atoms, 216 k-points, 8-point q-mesh, 4,096-point fine k- and q-mesh): 56 min on 60 vCPUs (Intel Xeon).", "Together these used 56 vCPU-hours."]}}